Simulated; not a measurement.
{"formula": "TaNiTe2", "space_group": "Pmna", "property": "optical response and colour of a metal", "method": {"name": "r²SCAN+rVV10", "program": "dft", "known_error": "In our tests on 21 metals, its reflectance near 633 nm missed the measured one by 4 percentage points in the median, but by 19 to 28 in copper, TiN and AuAl₂, and in an earlier test by 38 in VN."}, "notes": ["The spectrum is that of independent particles, without local fields or spin–orbit coupling. The free electrons' damping isn't calculated, but taken as 0.1 eV. The transitions between bands are smeared by 0.1 eV, and their lifetimes, which would smooth peaks and dips, are left out.", "A reflectance is a flat surface's at normal incidence, and the colour is that of its mirror reflection in daylight. They and ε are means over polarisations. The film is free-standing and has that mean ε, and the sunlight is AM1.5G. The sphere is far smaller than the wavelength, and a value for a range is a mean over photon energy.", "Local fields would change ε most for light polarised perpendicular to its layers.", "The lowest plasmon is taken as the first energy at which ε₁ rises through zero with an ε₂ under 2, or under 5 if that zero is sharp. The strongest peak of energy loss can lie far higher. Over 8 eV ε₁ often grazes zero, so the plasmon can be many eV wide, and another zero could have counted. Its energy hasn't been tested against measurement."], "structure": {"cell": {"a": 7.891, "b": 7.36, "c": 6.24}, "sites": [["Ni", "4h", 0, 0.1166, 0.1435], ["Ta", "4e", 0.2946, 0, 0], ["Te", "4g", 0.25, 0.3158, 0.25], ["Te", "4h", 0, 0.2219, 0.7491]], "relaxed_in": "r²SCAN+rVV10", "starting_structure": "a calculated one from the Materials Project"}, "values": {"unscreened_plasma_energy_of_free_electrons_eV": 2.01, "least_unscreened_plasma_energy_over_polarisations_eV": 1.13, "polarisation_of_plasmon_and_onset": "along c", "lowest_plasmon_eV": 18.35, "interband_onset_eV": null, "reflectance_percent": {"450 nm": 39, "550 nm": 42, "633 nm": 41, "650 nm": 41}, "permittivity_at_633_nm": {"ε1": 9.4, "ε2": 13}, "interband_ε2": {"0.5 eV": 21, "0.75 eV": 10, "1 eV": 8.7, "1.25 eV": 12, "1.5 eV": 12, "2 eV": 13, "3 eV": 11, "5 eV": 9.8}, "colour_CIELAB": {"L*": 71, "a*": -2, "b*": 2, "C*": 3}, "sunlight_absorbed_by_an_opaque_piece_percent": 58, "daylight_through_a_10_nm_film_percent": 32, "width_of_hyperbolic_range_eV": 0.25, "absorption_of_a_small_sphere_in_water_um2_per_um3": {"400 to 700 nm": 11, "700 to 1350 nm": 4.4}, "mean_interband_ε2_from_800_to_2500_nm": 11}, "ground_state": {"method": "r²SCAN+rVV10", "program": "dft", "energy_above_hull_meV_per_atom": 0, "magnetic_order": "none"}, "notes_on_the_results": {"notes": ["The DFT code found the electrons' ground state again for the spectrum, with its own PAW datasets, at the structure that an earlier build had relaxed. The spectrum's ε₁ includes, at each photon energy, the part from the empty bands above those that are summed, and from the atoms' cores where their datasets allow that.", "The free electrons' plasma energy is 2.01 eV (1.3 along a, 1.1 along b and 3.0 along c). The plasmon is given for light polarised along c, where the crystal conducts best. That polarisation's ε₁ first rises through zero at 0.88 eV, but with an ε₂ of 12 that is too damped to count as a plasmon. The lowest zero that is sharp, or has little loss, is the plasmon at 18.35 eV.", "Up to 8 eV, the mean ε₂ of the transitions between bands has a local peak of 15 at 1.7 eV. For light polarised along c, the ε₂ of the transitions between bands is already over 1 at 0.3 eV, the lowest energy that is looked at, so no onset is given. A clear window, in which it stays under 1 just above the plasmon, is looked for only where the plasmon lies under 5 eV.", "At 633 nm, by axis, ε is 8.6 + 19i along a, 9.6 + 7.3i along b and 9.9 + 14i along c. Depending on the polarisation, it reflects 48% along a, 33% along b and 42% along c, a contrast of 15 points.", "The absorption of a small sphere of it in water has no strong, clear peak between 0.5 and 5 eV, but rises to 40 μm² per μm³ by 5 eV. The sphere's plasmon needs ε₁ near −3.5 and a small ε₂.", "From 0.45 eV to 0.70 eV the crystal is hyperbolic: ε₁ is negative for one polarisation and positive for another, and in both larger in size than ε₂. The loss matters least at 0.60 eV, where ε is 9.8 + 21i along a, 11 + 6.1i along b and −29 + 19i along c. Its lower end is set by the positive ε₁, and just beyond it ε is 7.6 + 7.9i along b. Its upper end is set by the negative ε₁, and just beyond it ε is −13 + 13i along c."]}, "run_times": {"this_property": ["r²SCAN+rVV10 single point with independent-particle optics (16 atoms, 160 k-points, 144 empty bands, k·p interpolation between 80 of the k-points): 2.1 min on 16 vCPUs (Intel Xeon)."]}}